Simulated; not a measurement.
{"formula": "Ag2GaAl", "space_group": "R3m", "property": "Bader charges", "method": {"name": "r²SCAN, with Bader's analysis of the density", "program": "our DFT code", "known_error": "In our tests on over 100 crystals, our DFT code's and VASP's mean charges of an element differed by 0.01 e in the median, and by about 0.3 e at most, in perchlorates, where our DFT code's match a calculation with all the electrons."}, "notes": ["A Bader charge is not an oxidation state: in a salt it's usually smaller, and in an alloy it also counts how the atoms share the space.", "Our own script averages the atoms' charges, and gives any maximum of the density on a bond between two like atoms of a non-metal or metalloid to those atoms.", "Electrons between the atoms, as in an electride, count as an atom's unless the density has a maximum there."], "structure": {"cell": {"a": 2.945, "c": 26.734}, "sites": [["Ag", "3a", 0, 0, 0], ["Ag", "3a", 0, 0, 0.1624], ["Ga", "3a", 0, 0, 0.5812], ["Al", "3a", 0, 0, 0.4145]], "relaxed_in": "r²SCAN", "starting_structure": "a calculated one from the Alexandria database"}, "values": {"mean_charges_e": {"Ag": -0.44, "Ga": 0.1, "Al": 0.78}, "mean_basin_volumes_Å3": {"Ag": 18.8, "Ga": 16.5, "Al": 12.7}}, "ground_state": {"method": "r²SCAN", "program": "our DFT code", "energy_above_hull_meV_per_atom": 57, "magnetic_order": "none"}, "notes_on_the_results": {"notes": ["The remaining notes are on the crystal's structure and ground state.", "The crystal's relaxation began in space group Cm with 4 atoms in the primitive cell, and ended within 0.03 Å of the higher symmetry of space group R3m.", "Another structure of this formula, one from Alexandria in space group Pmm2, lies 19 meV per atom below the crystal."]}, "run_times": {"this_property": ["Our DFT code, r²SCAN single point with Bader charges (4 atoms, 3,174 k-points): 19 s on 16 vCPUs (Intel Xeon)."]}}